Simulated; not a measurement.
{"formula": "Sc5Ru4Au", "space_group": "P4/mmm", "property": "orbital make-up of the electronic states", "method": {"name": "r²SCAN, with Löwdin's projections of the states", "program": "our DFT code", "known_error": "In our tests on 61 crystals, our DFT code and VASP agreed within 0.05 eV on a centre and 1 point on a share nine times in ten, but another choice of orbitals often changes a share by 10 to 60% of itself, and typically moves a centre by 0.1 eV, or by 0.3 for an early metal's d and 0.7 for a metal's p."}, "notes": ["Our DFT code projects the states on free atoms' orbitals, made orthogonal by Löwdin's method, and our own script averages over energy, so counts and shares are approximate.", "A shell's centre is the mean energy of the middle 80% of its filled states, over all its element's atoms, and its marks are the means around their 10% and 90% points. Its count includes its share of the bonds, so a formally empty shell has one too.", "Energies are from the Fermi level, and states are counted down to −12 eV, or −17 for Sc 3d. A shell may have gaps between its marks, so its centre is a mean and needn't be a level. Weight in a distant band can pull a mark far out, and the centre too.", "Densities of states are of both spins, and are converged to about 5%, except beside narrow peaks and in dips. Those at the Fermi level are averaged over about 0.1 eV, so beside a steep edge they take in its tail.", "The rest of the states lies in shells that aren't named, such as most elements' outer s, or in no orbital, as between the atoms. Most metals' empty p shells aren't projected on, so their neighbours' counts and shares take in part of that weight.", "The d shell of Sc is wide enough to take in part of the neighbours' states, so its weight in the filled states and at the Fermi level can be too high.", "These states are calculated without spin–orbit coupling, which would split Au 5d."], "structure": {"cell": {"a": 3.232, "c": 16.122}, "sites": [["Sc", "1a", 0, 0, 0], ["Sc", "2g", 0, 0, 0.195], ["Sc", "2g", 0, 0, 0.3875], ["Ru", "2h", 0.5, 0.5, 0.0993], ["Ru", "2h", 0.5, 0.5, 0.2984], ["Au", "1d", 0.5, 0.5, 0.5]], "relaxed_in": "r²SCAN", "starting_structure": "a calculated one from the Open Quantum Materials Database"}, "values": {"filled_shells": {"Sc 3d": {"electrons_per_atom": 1.8, "centre_eV": -1.89, "lower_mark_eV": -3.8, "upper_mark_eV": -0.4}, "Ru 4d": {"electrons_per_atom": 7.6, "centre_eV": -1.76, "lower_mark_eV": -3.0, "upper_mark_eV": -0.6}, "Au 5d": {"electrons_per_atom": 9.6, "centre_eV": -5.3, "lower_mark_eV": -6.0, "upper_mark_eV": -4.0}}, "states_at_the_fermi_level_per_eV_per_atom": 0.47, "mean_states_per_eV_per_atom_in_ranges_from_the_fermi_level": {"−1.5 to 0 eV": 1.18, "−0.3 to 0 eV": 0.65, "0 to 0.3 eV": 0.42, "0 to 1.5 eV": 0.4}, "shares_at_the_fermi_level_percent": {"Sc 3d": 42, "Ru 4d": 28, "Au 5d": 1, "the rest": 29}, "states_at_the_fermi_level_per_eV_per_atom_of_its_element": {"Sc 3d": 0.4, "Ru 4d": 0.33, "Au 5d": 0.033}}, "ground_state": {"method": "r²SCAN", "program": "our DFT code", "energy_above_hull_meV_per_atom": 5, "magnetic_order": "none"}, "notes_on_the_results": {"notes": ["Within 1.5 eV of the Fermi level the density of states, per eV and atom and averaged over about 0.1 eV, is highest (1.59) at −1.00 eV. Within 1.5 eV of the Fermi level it is lowest (0.35) at +1.15 eV."]}, "run_times": {"this_property": ["Our DFT code, r²SCAN single point with density of states (10 atoms, 363 k-points, 1,600-point k-mesh for the density of states): 13 s on 16 vCPUs (AMD EPYC)."]}}